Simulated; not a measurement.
{"formula": "Ca2Ni3PtAs4", "space_group": "P-4m2", "property": "band gap", "method": {"name": "HSE06, without phonons or spin–orbit coupling", "program": "our DFT code", "known_error": "In our tests HSE06 closed several narrow gaps, of up to 0.3 eV, and an optical one of 0.75 eV. A zero can also be false where the real crystal has a lower symmetry."}, "values": {"band_gap_eV": 0.0, "band_gap_with_spin_orbit_eV": null}, "structure": {"cell": {"a": 4.178, "c": 9.637}, "sites": [["Ca", "2g", 0, 0.5, 0.2539], ["Ni", "1a", 0, 0, 0], ["Ni", "2g", 0, 0.5, 0.6164], ["Pt", "1b", 0.5, 0.5, 0], ["As", "1c", 0.5, 0.5, 0.5], ["As", "1d", 0, 0, 0.5], ["As", "2g", 0, 0.5, 0.8567]], "relaxed_in": "r²SCAN", "starting_structure": "a calculated one from the Alexandria database"}, "ground_state": {"method": "r²SCAN", "program": "our DFT code", "energy_above_hull_meV_per_atom": 46, "band_gap_eV": 0.0, "band_gap_with_spin_orbit_eV": 0.0, "magnetic_order": "none"}, "repeats": [{"of": "relaxation and ground state", "report": ["Where the record gives no value, any figure that this repeat has for it isn't a value either.", "VASP relaxed Ca₂Ni₃PtAs₄ again in r²SCAN, from our DFT code's structure but with its own starting spins, with VASP's own PAW files and energies of the elements. Our DFT code's values are in brackets.", "It has space group P-4m2, with a = 4.175 Å (4.178 Å), c = 9.636 Å (9.637 Å), and no atom shifted by more than 0.002 Å within the cell.", "Formation energy: −0.743 eV per atom (−0.736).", "Volume: 16.80 Å³ per atom (16.82).", "Gap in HSE06: 0.00 eV (0.00).", "Gap in r²SCAN: 0.00 eV (0.00)."], "run_times": {"this_calculation": ["The learned potential PET-OMat, finite-difference Hessian to precondition DFT's relaxation, 3 runs (10 atoms): 11 to 15 s each on 4 vCPUs, summing to 39 s.", "Our DFT code, HSE06 single point with band energies (10 atoms, 16 k-points, bands at 3 k-points): 12 s on 16 vCPUs (AMD EPYC)."]}}], "notes_on_the_results": {"notes": ["HSE06 with spin–orbit coupling wasn't run, since so plain a metal would have no gap with it either."]}, "run_times": {"this_property": ["Our DFT code, HSE06 single point with band energies (10 atoms, 147 k-points, bands at 6 k-points): 47 s on 16 vCPUs (AMD EPYC)."]}}